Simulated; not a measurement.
{"formula": "Ba2MgAl2As4", "space_group": "C2/m", "property": "effective masses", "method": {"name": "r²SCAN+rVV10 without spin–orbit coupling or phonons, as the bare bands' conductivity masses, averaged over each edge's carriers at 300 K", "program": "The DFT code and BoltzTraP2 26.3.1", "known_error": "In our tests against HSE06 with spin–orbit coupling, r²SCAN's mean masses were 8% off for the electrons of 12 semiconductors and 13% off for the holes of nine, which were mostly too light."}, "notes": ["A carrier's mass is the harmonic mean over directions.", "The distance to the next band is the least at one k-point, among the states within 0.1 eV of the edge.", "Coordinates of k are in the reciprocal axes of the conventional cell."], "caution": "The crystal's structure or ground state is in some doubt; see the notes after the results.", "structure": {"cell": {"a": 15.778, "b": 4.043, "c": 7.562, "beta": 108.73}, "sites": [["Ba", "4i", 0.1215, 0, 0.5399], ["Mg", "2a", 0, 0, 0], ["Al", "4i", 0.3308, 0, 0.0161], ["As", "4i", 0.2133, 0, 0.1894], ["As", "4i", 0.4796, 0, 0.2329]], "relaxed_in": "r²SCAN+rVV10", "starting_structure": "a calculated one from the Alexandria database"}, "values": {"electron_mass_mₑ": 0.34, "electron_masses_by_direction_mₑ": {"along b": 0.14, "at 11° from c": 0.8, "at 11° from the normal to the bc plane": 1.5}, "electron_density_of_states_mass_mₑ": 0.54, "effective_density_of_conduction_states_at_300_K_per_cm3": 9.9e+18, "conduction_bottom_at": "zone-boundary point k = (1, 0, 0)", "distance_to_the_next_conduction_band_eV": 0.83, "hole_mass_mₑ": 0.61, "hole_masses_by_direction_mₑ": {"at 3° from c": 0.22, "at 3° from the normal to the bc plane": 3.5, "along b": 4.7}, "hole_density_of_states_mass_mₑ": 2.8, "effective_density_of_valence_states_at_300_K_per_cm3": 1.2e+20, "valence_top_at": "zone-boundary point k = (0.5, 0.5, 0)", "distance_to_the_next_valence_band_eV": 1.04}, "ground_state": {"method": "r²SCAN+rVV10", "program": "dft", "energy_above_hull_meV_per_atom": 47, "magnetic_order": "none"}, "notes_on_the_results": {"notes": ["The remaining notes are on the crystal's structure and ground state.", "At its size, the gap in r²SCAN+rVV10 is typically 20 to 40% too narrow, by our tests, and can be under half the real one."]}, "run_times": {"this_property": ["r²SCAN+rVV10 single point with band energies, 5 runs (9 atoms, 96 k-points): from 9 s (bands at 72 k-points) to 21 s (bands at 320 k-points) on 16 vCPUs (AMD EPYC), summing to 78 s.", "BoltzTraP2, band interpolation and Boltzmann transport (9 atoms, 4 bands, 579 irreducible k-points): 8 s on 4 vCPUs (AMD EPYC).", "Together these used 21 vCPU-minutes."]}}